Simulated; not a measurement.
{"formula": "HfZr2NiIr2Ga3", "space_group": "Amm2", "property": "optical response and colour of a metal", "method": {"name": "r²SCAN", "program": "dft", "known_error": "In our tests on 21 metals, its reflectance near 633 nm missed the measured one by 4 percentage points in the median, but by 19 to 28 in copper, TiN and AuAl₂, and in an earlier test by 38 in VN."}, "notes": ["The spectrum is that of independent particles, without local fields or spin–orbit coupling. The free electrons' damping isn't calculated, but taken as 0.1 eV. The transitions between bands are smeared by 0.1 eV, and their lifetimes, which would smooth peaks and dips, are left out.", "A reflectance is a flat surface's at normal incidence, and the colour is that of its mirror reflection in daylight. They and ε are means over polarisations. The film is free-standing and has that mean ε, and the sunlight is AM1.5G. The sphere is far smaller than the wavelength, and a value for a range is a mean over photon energy. The dip is the lowest clear local minimum from 390 to 750 nm, and its place is only rough.", "The lowest plasmon is taken as the first energy at which ε₁ rises through zero with an ε₂ under 2, or under 5 if that zero is sharp. The strongest peak of energy loss can lie far higher. Over 8 eV ε₁ often grazes zero, so the plasmon can be many eV wide, and another zero could have counted. Its energy hasn't been tested against measurement."], "structure": {"cell": {"a": 3.265, "b": 12.52, "c": 7.257}, "sites": [["Hf", "2a", 0, 0, 0], ["Zr", "4d", 0, 0.1955, 0.4146], ["Ni", "2a", 0, 0, 0.611], ["Ir", "4e", 0.5, 0.1654, 0.1093], ["Ga", "2b", 0.5, 0, 0.3497], ["Ga", "4e", 0.5, 0.1301, 0.741]], "relaxed_in": "r²SCAN", "starting_structure": "a calculated one from the Open Quantum Materials Database"}, "values": {"unscreened_plasma_energy_of_free_electrons_eV": 2.12, "least_unscreened_plasma_energy_over_polarisations_eV": 0.95, "polarisation_of_plasmon_and_onset": "along a", "lowest_plasmon_eV": 17.22, "interband_onset_eV": null, "reflectance_percent": {"450 nm": 51, "550 nm": 47, "633 nm": 53, "650 nm": 53}, "permittivity_at_633_nm": {"ε1": 6.6, "ε2": 24}, "dip_in_reflectance": {"wavelength_nm": 540, "reflectance_percent": 47}, "interband_ε2": {"0.5 eV": 34, "0.75 eV": 25, "1 eV": 24, "1.25 eV": 31, "1.5 eV": 32, "2 eV": 24, "3 eV": 19, "5 eV": 14}, "colour_CIELAB": {"L*": 76, "a*": 4, "b*": -2, "C*": 4}, "sunlight_absorbed_by_an_opaque_piece_percent": 46, "daylight_through_a_10_nm_film_percent": 22, "width_of_hyperbolic_range_eV": 0.0, "absorption_of_a_small_sphere_in_water_um2_per_um3": {"400 to 700 nm": 10, "700 to 1350 nm": 3.4}, "mean_interband_ε2_from_800_to_2500_nm": 28}, "ground_state": {"method": "r²SCAN", "program": "dft", "energy_above_hull_meV_per_atom": 1, "magnetic_order": "none"}, "notes_on_the_results": {"notes": ["The free electrons' plasma energy is 2.12 eV (3.4 along a, 1.0 along b and 1.0 along c). The plasmon is given for light polarised along a, where the crystal conducts best. That polarisation's ε₁ first rises through zero at 0.81 eV, but with an ε₂ of 42 that is too damped to count as a plasmon. The lowest zero that is sharp, or has little loss, is the plasmon at 17.22 eV.", "Up to 8 eV, the mean ε₂ of the transitions between bands has a local peak of 34 at 1.4 eV. For light polarised along a, the ε₂ of the transitions between bands is already over 1 at 0.3 eV, the lowest energy that is looked at, so no onset is given. A clear window, in which it stays under 1 just above the plasmon, is looked for only where the plasmon lies under 5 eV.", "At 633 nm, depending on the polarisation, it reflects 51% along a, 55% along b and 54% along c, a contrast of 3 points by the unrounded values.", "The absorption of a small sphere of it in water has no strong, clear peak between 0.5 and 5 eV, but rises to 37 μm² per μm³ by 5 eV. The sphere's plasmon needs ε₁ near −3.5 and a small ε₂.", "From 0.3 eV, the lowest energy that is looked at, to 0.80 eV, ε₁ is negative for one polarisation and positive for another, and that is the widest of several such stretches. But to count as hyperbolic it has to be larger in size than ε₂ in both, and no such range is 0.05 eV wide. Within that stretch it comes nearest at 0.48 eV, where ε is −31 + 81i along a, 30 + 18i along b and 33 + 17i along c."]}, "run_times": {"this_property": ["r²SCAN single point with independent-particle optics (9 atoms, 420 k-points, 210-point k-mesh for the optics, 147 bands, k·p interpolation between the k-points): 2.8 min on 4 vCPUs (AMD EPYC)."]}}